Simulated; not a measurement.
{"formula": "La6N5F", "space_group": "C2/m", "property": "orbital make-up of the electronic states", "method": {"name": "r²SCAN, with Löwdin's projections of the states", "program": "our DFT code", "known_error": "In our tests on 61 crystals, our DFT code and VASP agreed within 0.05 eV on a centre and 1 point on a share nine times in ten, but another choice of orbitals often changes a share by 10 to 60% of itself, and typically moves a centre by 0.1 eV, or by 0.3 for an early metal's d and 0.7 for a metal's p."}, "notes": ["Our DFT code projects the states on free atoms' orbitals, made orthogonal by Löwdin's method, and our own script averages over energy, so counts and shares are approximate.", "A shell's centre is the mean energy of the middle 80% of its filled states, over all its element's atoms, and its marks are the means around their 10% and 90% points. Its count includes its share of the bonds, so a formally empty shell has one too.", "What a shell has below the lowest energy that is counted, as in the 2s bands of N, O and F, is left out, so its count can be short.", "Energies are from the Fermi level, and states are counted down to −12 eV. A shell may have gaps between its marks, so its centre is a mean and needn't be a level. Weight in a distant band can pull a mark far out, and the centre too.", "Densities of states are of both spins, and are converged to about 5%, except beside narrow peaks and in dips. Those at the Fermi level are averaged over about 0.1 eV, so beside a steep edge they take in its tail.", "The rest of the states lies in shells that aren't named, such as most elements' outer s, or in no orbital, as between the atoms. Most metals' empty p shells aren't projected on, so their neighbours' counts and shares take in part of that weight.", "The d shell of La is wide enough to take in part of the neighbours' states, so its weight in the filled states and at the Fermi level can be too high.", "The f shell of La is empty in the free atom, so its count is mixed in from other states, and its weight in the filled states and at the Fermi level depends much on the projection."], "structure": {"cell": {"a": 6.476, "b": 11.224, "c": 6.467, "beta": 109.64}, "sites": [["La", "4i", 0.2377, 0, 0.7607], ["La", "8j", 0.2418, 0.1737, 0.2456], ["N", "2a", 0, 0, 0], ["N", "4g", 0, 0.3276, 0], ["N", "4h", 0, 0.1648, 0.5], ["F", "2d", 0, 0.5, 0.5]], "relaxed_in": "r²SCAN", "starting_structure": "a calculated one from the Alexandria database"}, "values": {"filled_shells": {"La 5d": {"electrons_per_atom": 1.5, "centre_eV": -2.58, "lower_mark_eV": -4.0, "upper_mark_eV": -0.5}, "La 4f": {"electrons_per_atom": 0.2, "centre_eV": -2.48, "lower_mark_eV": -3.7, "upper_mark_eV": -0.8}, "N 2p": {"electrons_per_atom": 4.0, "centre_eV": -2.71, "lower_mark_eV": -3.6, "upper_mark_eV": -1.9}, "F 2p": {"electrons_per_atom": 5.5, "centre_eV": -8.09, "lower_mark_eV": -8.1, "upper_mark_eV": -8.0}}, "states_at_the_fermi_level_per_eV_per_atom": 0.25, "mean_states_per_eV_per_atom_in_ranges_from_the_fermi_level": {"−1.5 to 0 eV": 0.12, "−0.3 to 0 eV": 0.22, "0 to 0.3 eV": 0.29, "0 to 1.5 eV": 0.42}, "shares_at_the_fermi_level_percent": {"La 5d": 80, "La 4f": 11, "N 2p": 7, "F 2p": 1, "the rest": 2}, "states_at_the_fermi_level_per_eV_per_atom_of_its_element": {"La 5d": 0.4, "La 4f": 0.054, "N 2p": 0.044, "F 2p": 0.017}}, "ground_state": {"method": "r²SCAN", "program": "our DFT code", "energy_above_hull_meV_per_atom": 0, "magnetic_order": "none"}, "notes_on_the_results": {"notes": ["Within 1.5 eV of the Fermi level the density of states, per eV and atom and averaged over about 0.1 eV, is highest (0.56) at +1.25 eV. Unaveraged, it is under 0.002, as in a gap or a very light band, from about −1.39 to −1.19 eV."]}, "run_times": {"this_property": ["Our DFT code, r²SCAN single point with density of states (12 atoms, 294 k-points, 1,584-point k-mesh for the density of states): 55 s on 16 vCPUs (AMD EPYC)."]}}